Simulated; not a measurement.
{"formula": "C12H21NO4", "space_group": "P1", "property": "orbital make-up of the electronic states", "method": {"name": "r²SCAN+rVV10, with Löwdin's projections of the states", "program": "our DFT code", "known_error": "In our tests on 61 crystals, our DFT code and VASP agreed within 0.05 eV on a centre and 1 point on a share nine times in ten, but another choice of orbitals often changes a share by 10 to 60% of itself, and typically moves a centre by 0.1 eV, or by 0.3 for an early metal's d and 0.7 for a metal's p."}, "notes": ["Our DFT code projects the states on free atoms' orbitals, made orthogonal by Löwdin's method, and our own script averages over energy, so counts and shares are approximate.", "A shell's centre is the mean energy of the middle 80% of its filled states, over all its element's atoms, and its marks are the means around their 10% and 90% points. Its count includes its share of the bonds, so a formally empty shell has one too.", "Energies are from the valence-band top, and states are counted down to −12 eV. A shell may have gaps between its marks, so its centre is a mean and needn't be a level. Weight in a distant band can pull a mark far out, and the centre too.", "The shares of the highest filled and the lowest empty state are means over any states that are degenerate with them. Those within 0.3 eV can differ, since a flatter band nearby can outweigh that state.", "The rest of the states lies in shells that aren't named, such as most elements' outer s, or in no orbital, as between the atoms.", "The remaining notes are on the crystal's structure and ground state.", "In a crystal of molecules, the gap in r²SCAN+rVV10 was typically 35 to 45% narrower than by G₀W₀ in our tests."], "caution": "Some of these results are doubtful; see the notes after them.", "structure": {"cell": {"a": 5.985, "b": 10.873, "c": 11.296, "alpha": 118.14, "beta": 99.38, "gamma": 93.7}, "sites": [["C", "1a", 0, 0, 0], ["C", "1a", -0.0145, 0.4542, 0.4638], ["C", "1a", -0.0092, 0.6277, 0.707], ["C", "1a", 0.0666, 0.5826, 0.0057], ["C", "1a", 0.1324, 0.5372, 0.6086], ["C", "1a", 0.1829, 0.2956, 0.0609], ["C", "1a", 0.2435, 0.9075, 0.2078], ["C", "1a", 0.2477, 0.7763, 0.468], ["C", "1a", 0.2489, 0.4398, 0.651], ["C", "1a", 0.315, 0.1984, 0.0961], ["C", "1a", 0.33, 0.1222, 0.6777], ["C", "1a", 0.4527, 0.1149, 0.9914], ["C", "1a", 0.4709, 0.2802, 0.2384], ["C", "1a", 0.4544, 0.7333, 0.7069], ["C", "1a", 0.5008, 0.8257, 0.5487], ["C", "1a", 0.539, 0.6946, 0.4191], ["C", "1a", 0.5801, 0.1037, 0.6763], ["C", "1a", 0.6127, 0.9626, 0.5595], ["C", "1a", 0.6873, 0.5143, 0.0432], ["C", "1a", 0.7104, 0.2211, 0.6637], ["C", "1a", 0.8289, 0.6212, 0.022], ["C", "1a", 0.8362, 0.7685, 0.144], ["C", "1a", 0.9838, 0.8909, 0.1482], ["C", "1a", 0.999, 0.0268, 0.2858], ["H", "1a", 0.0526, 0.4764, 0.9188], ["H", "1a", 0.0752, 0.3454, 0.1344], ["H", "1a", 0.0765, 0.2396, 0.957], ["H", "1a", 0.0804, 0.384, 0.3917], ["H", "1a", 0.0934, 0.6919, 0.811], ["H", "1a", 0.157, 0.5834, 0.0983], ["H", "1a", 0.171, 0.6548, -0.0134], ["H", "1a", 0.1177, 0.3583, 0.6397], ["H", "1a", 0.3058, 0.3793, 0.0691], ["H", "1a", 0.2948, 0.8241, 0.2286], ["H", "1a", 0.2337, 0.0408, 0.6886], ["H", "1a", 0.2442, 0.1181, 0.5826], ["H", "1a", 0.361, 0.9383, 0.159], ["H", "1a", 0.3468, 0.4968, 0.757], ["H", "1a", 0.3451, 0.0522, 0.8885], ["H", "1a", 0.3755, 0.3402, 0.3159], ["H", "1a", 0.3207, 0.225, 0.7637], ["H", "1a", 0.3628, 0.3866, 0.5829], ["H", "1a", 0.5393, 0.0448, 0.0208], ["H", "1a", 0.5152, 0.5397, 0.0523], ["H", "1a", 0.6019, 0.3543, 0.2376], ["H", "1a", 0.5841, 0.1879, -0.0106], ["H", "1a", 0.5569, 0.2094, 0.2668], ["H", "1a", 0.5705, 0.6044, 0.4331], ["H", "1a", 0.5518, 0.9594, 0.4611], ["H", "1a", 0.6704, 0.407, 0.9578], ["H", "1a", 0.6536, 0.7145, 0.3626], ["H", "1a", 0.6866, 0.9007, 0.7542], ["H", "1a", 0.661, 0.7922, 0.1444], ["H", "1a", 0.6614, 0.1107, 0.7741], ["H", "1a", 0.6455, 0.2122, 0.5632], ["H", "1a", 0.7698, 0.5149, 0.1376], ["H", "1a", 0.6914, 0.3255, 0.7429], ["H", "1a", 0.7403, 0.6184, 0.9276], ["H", "1a", 0.7965, 0.9581, 0.569], ["H", "1a", 0.7713, 0.8309, 0.952], ["H", "1a", 0.8995, 0.7675, 0.2402], ["H", "1a", 0.8398, 0.3884, 0.4633], ["H", "1a", 0.8509, 0.5592, 0.7086], ["H", "1a", 0.893, 0.214, 0.6733], ["H", "1a", 0.9173, 0.6976, 0.6724], ["H", "1a", 0.9239, 0.5265, 0.4288], ["O", "1a", 0.0615, 0.805, 0.4833], ["O", "1a", 0.1559, 0.098, 0.1094], ["O", "1a", 0.2234, 0.0306, 0.3368], ["O", "1a", 0.306, 0.6313, 0.5959], ["O", "1a", 0.2971, 0.6738, 0.3509], ["O", "1a", 0.5004, 0.7398, 0.82], ["O", "1a", 0.8732, 0.1052, 0.3417], ["O", "1a", 0.9404, 0.0006, 0.8912], ["N", "1a", 0.5512, 0.83, 0.6791], ["N", "1a", 0.9129, 0.8977, 0.0241]], "relaxed_in": "r²SCAN+rVV10", "starting_structure": "a measured one from the Crystallography Open Database"}, "values": {"filled_shells": {"C 2p": {"electrons_per_atom": 2.8, "centre_eV": -4.25, "lower_mark_eV": -8.6, "upper_mark_eV": -1.7}, "H 1s": {"electrons_per_atom": 0.7, "centre_eV": -4.93, "lower_mark_eV": -11.3, "upper_mark_eV": -1.9}, "O 2p": {"electrons_per_atom": 4.5, "centre_eV": -3.54, "lower_mark_eV": -8.0, "upper_mark_eV": -0.7}, "N 2p": {"electrons_per_atom": 3.9, "centre_eV": -4.83, "lower_mark_eV": -9.7, "upper_mark_eV": -0.1}}, "shares_within_0.3_eV_of_the_valence_band_top_percent": {"O 2p": 38, "N 2p": 36, "C 2p": 18, "H 1s": 2, "the rest": 5}, "shares_within_0.3_eV_of_the_conduction_band_bottom_percent": {"C 2p": 53, "O 2p": 34, "H 1s": 2, "N 2p": 2, "the rest": 9}, "shares_of_the_highest_filled_state_percent": {"O 2p": 41, "N 2p": 34, "C 2p": 18, "H 1s": 2, "the rest": 6}, "shares_of_the_lowest_empty_state_percent": {"C 2p": 53, "O 2p": 33, "H 1s": 3, "N 2p": 1, "the rest": 9}}, "ground_state": {"method": "r²SCAN+rVV10", "program": "our DFT code", "energy_above_hull_meV_per_atom": 133, "magnetic_order": "none"}, "notes_on_the_results": {"notes": ["What a shell has below the lowest energy that is counted, as in the 2s bands of N, O and F, is left out, so its count can be short. That limit may run through a band here, so the marks and centres of H 1s may depend on it.", "The remaining notes are on the crystal's structure and ground state.", "Its volume ends 10% smaller than in the measured structure from which it began. The calculation leaves out thermal and zero-point expansion."]}, "run_times": {"this_property": ["Our DFT code, r²SCAN+rVV10 single point with density of states (76 atoms, 45 k-points, 360-point k-mesh for the density of states): 5.3 min on 16 vCPUs (Intel Xeon)."]}}